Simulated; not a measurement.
{"formula": "SnNb(PO4)2", "space_group": "C2/m", "property": "band gap", "method": {"name": "HSE06, without phonons or spin–orbit coupling", "program": "dft", "known_error": "In our one test on a magnet of a 4d or 5d metal HSE06's gap was about 2 eV wider than the measured one, and in 44 magnetic insulators of 3d metals it missed by 0.7 eV on average."}, "notes": ["Whether the gap is direct is judged in the zone of the magnetic cell, which is twice as large as the crystal's primitive cell and folds its bands.", "Spin–orbit coupling, which is left out, may change this gap.", "An atomic sphere holds only a third to three quarters of a 4d or 5d ion's spin.", "The remaining notes are on the crystal's structure and ground state.", "r²SCAN can choose the wrong magnetic order, or give one to a crystal that really has none."], "values": {"band_gap_eV": 2.21, "gap_type": "indirect", "least_direct_gap_eV": 2.27, "band_gap_with_spin_orbit_eV": null, "sizes_of_the_largest_moments_within_atomic_spheres_μB": {"Nb": 0.47}}, "structure": {"cell": {"a": 8.227, "b": 5.318, "c": 7.511, "beta": 92.32}, "sites": [["Sn", "2a", 0, 0, 0], ["Nb", "2c", 0, 0, 0.5], ["P", "4i", 0.3596, 0, 0.7271], ["O", "4i", 0.2317, 0, 0.5692], ["O", "4i", 0.2869, 0, 0.9075], ["O", "8j", 0.0358, 0.2601, 0.2956]], "relaxed_in": "r²SCAN", "starting_structure": "a calculated one from the Alexandria database"}, "ground_state": {"method": "r²SCAN", "program": "dft", "energy_above_hull_meV_per_atom": 83, "band_gap_eV": 0.88, "band_gap_with_spin_orbit_eV": 0.88, "magnetic_order": "antiferromagnetic"}, "notes_on_the_results": {"notes": ["HSE06 with spin–orbit coupling isn't set up here for magnets. The change that the coupling makes in r²SCAN would leave a gap of 2.21 eV, but what it does to this partly filled shell there needn't hold in HSE06."]}, "run_times": {"this_property": ["HSE06 single point (24 atoms, 32 k-points, spin-polarised): 91 s on 16 vCPUs (AMD EPYC)."]}}